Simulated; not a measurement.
{"formula": "MnSb2F8", "space_group": "C2/m", "property": "magnetic ordering temperature, exchange couplings and magnons", "method": {"name": "r²SCAN+U+rVV10 (U = 1.7 eV on Mn) fit to collinear orders' energies, with a classical Monte Carlo", "program": "The DFT code and UppASD 6.0.2", "known_error": "On oxides and fluorides with a U it was mostly too low, and came within a quarter of the measured ordering temperature for 7 of 9 in our first test but only 1 of 11 in a second, where it gave 0.1 to 2 times the measured one, and it was far too high for a ferromagnetic iodide."}, "notes": ["These values belong to the calculated collinear order, which may well not be the real one, and another order would have others.", "The couplings are from the energies of collinear orders, with the relaxed crystal held. 10 runs were made, in cells of up to 22 atoms. The k-meshes have 30 to 36 points.", "They are fitted to E = −Σ J e·e over pairs of unit vectors, so a positive J favours parallel spins. There are 5 couplings, out to 8.7 Å, which take in those of longer bonds. The fit has no separate term for one bond within that reach, at 8.63 Å, so its coupling is either missing or taken in by others. They have as many terms as there are energies, so nothing tests the fit.", "The model leaves out anisotropy, which can hold a collinear order against a small gain.", "The Curie–Weiss temperature is much rougher than an ordering temperature, and can have the wrong sign where couplings compete.", "A coupling's neighbours are the number of such pairs that an atom of its first site has, on average.", "With the same couplings, quantum spins S would have mean-field and Curie–Weiss temperatures (S + 1)/S times as large as these classical ones.", "With a U the couplings and magnons may still be too strong. Classical spins order too low, which can hide that in the temperature.", "The values leave out spin–orbit coupling.", "The remaining notes are on the crystal's structure and ground state.", "In our tests on five chlorides and bromides, the gap in r²SCAN with a U was up to 1.5 eV too narrow. We have tested no fluoride, whose gap may be several eV too narrow.", "r²SCAN+U+rVV10 can choose the wrong magnetic order, or give one to a crystal that really has none."], "caution": "Some of these results are doubtful; see the notes after them.", "structure": {"cell": {"a": 9.373, "b": 7.026, "c": 5.111, "beta": 107.07}, "sites": [["Mn", "2a", 0, 0, 0], ["Sb", "4i", 0.3379, 0, 0.6839], ["F", "4i", 0.133, 0, 0.7199], ["F", "4i", 0.3907, 0, 0.0896], ["F", "8j", 0.1479, 0.2032, 0.2343]], "relaxed_in": "r²SCAN+U+rVV10 (U = 1.7 eV on Mn)", "starting_structure": "a calculated one from the Alexandria database"}, "values": {"neel_temperature_K": null, "mean_field_temperature_K": null, "curie_weiss_temperature_K": -2.6, "model_keeps_the_order": false, "magnon_bandwidth_meV": null, "mean_spins_with_what_they_induce_μB": {"Mn": 5.0}, "chief_couplings": [{"pair": "Mn–Mn", "distance_Å": 5.11, "neighbours": 2, "spins": "parallel", "J_meV": 0.02}, {"pair": "Mn–Mn", "distance_Å": 5.86, "neighbours": 4, "spins": "half opposed", "J_meV": 0.03}, {"pair": "Mn–Mn", "distance_Å": 6.81, "neighbours": 4, "spins": "half opposed", "J_meV": -0.08}, {"pair": "Mn–Mn", "distance_Å": 7.03, "neighbours": 2, "spins": "opposed", "J_meV": -0.22}, {"pair": "Mn–Mn", "distance_Å": 8.69, "neighbours": 4, "spins": "opposed", "J_meV": -0.01}]}, "ground_state": {"method": "r²SCAN+U+rVV10", "program": "dft", "energy_above_hull_meV_per_atom": 12, "magnetic_order": "antiferromagnetic"}, "notes_on_the_results": {"notes": ["All of one atom's couplings add up to: Mn +0.52 meV. In such a sum each counts as positive where it favours this order. In the model, parallel spins lie 0.59 meV per spin above this order, with the structure held.", "Cooled in UppASD, the model ends in a spiral or canted state, 0.01 meV per spin below this order. That gain is 2.7% of the cooled state's energy. In that state the Mn–Mn pairs at 6.81 Å that are parallel in this order have a mean cosine of −0.14, and the Mn–Mn pairs at 6.81 Å that are opposed in this order have a mean cosine of −0.09.", "In a classical Monte Carlo (UppASD) the cooled state orders at 0.80 K, against 2.1 K in mean field. Since that state isn't the collinear order that was calculated, neither of its temperatures is given as a value. In one direction the order has next to no stiffness, so the Monte Carlo's figure depends much on the shape of the sample that was simulated, and isn't given as a value."]}, "run_times": {"this_property": ["r²SCAN+U+rVV10 single point, 10 runs (22 atoms, spin-polarised): from 7 s (30 k-points) to 11 s (36 k-points) on 16 vCPUs (AMD EPYC), summing to 87 s.", "UppASD, classical Heisenberg Monte Carlo temperature scan with the model's ground state (2 spins and 16 couplings per cell, supercells of some thousands of spins): 32 s on 16 vCPUs (AMD EPYC).", "Together these used 32 vCPU-minutes."]}}